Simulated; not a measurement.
{"formula": "Sr2EuSbO6", "space_group": "P2_1/c", "property": "magnetic ground state among collinear orders", "method": {"name": "r²SCAN", "program": "dft", "known_error": "On compounds whose moments are Eu's in our tests, it told rightly whether a magnet has a net moment or is an antiferromagnet in 40 of 65, gave a net moment to 25 of the 51 antiferromagnets, and gave moments to all 6 that have no magnetic order. Its competing phases and elements may have used one too. Put on one zero, their energies agreed within 0.13 meV per atom in nine of ten, but about one magnetic run in fifty ended in another state."}, "notes": ["The moments are spins alone, and a site's is that within a sphere whose radius is about 0.4 of its atom's shortest bond.", "The values with spin–orbit coupling rest on a further run, with no atom moved and the spins started along c. All the others leave it out.", "r²SCAN puts Eu's filled 4f levels too high, which narrows the gap of a compound of divalent Eu or closes it, and its volume can be 5% too small. It also binds trivalent Eu too weakly, by about 0.6 eV for each Eu atom beyond its usual error, in our test against measurement.", "Beside the open 4f shell of trivalent Ce, Eu or Yb, the gap in r²SCAN usually opens at the 4f levels, and was 4 to 8 times too narrow in our tests on five oxides."], "caution": "Some of these results are doubtful; see the notes after them.", "structure": {"cell": {"a": 5.86, "b": 5.924, "c": 10.199, "beta": 125.44}, "sites": [["Sr", "4e", 0.2409, 0.0376, 0.7504], ["Eu", "2a", 0, 0, 0], ["Sb", "2d", 0.5, 0, 0.5], ["O", "4e", 0.1884, 0.1961, 0.4587], ["O", "4e", 0.2603, 0.7282, 0.4516], ["O", "4e", 0.3523, 0.0278, 0.2684]], "relaxed_in": "r²SCAN", "starting_structure": "a calculated one from the Open Quantum Materials Database"}, "values": {"magnetic_order": "ferromagnetic", "kind_of_order_is_decided_in_this_method": true, "net_moment_μB_per_formula_unit": 6.0, "magnetisation_T": 0.48, "site_moments_μB": {"Eu": 5.91}, "with_spin_orbit": {"sizes_of_spin_moments_μB": {"Eu": 5.88}, "net_spin_moment_μB_per_formula_unit": 5.97}, "without_it_on_the_same_k_points": {"sizes_of_spin_moments_μB": {"Eu": 5.91}, "net_spin_moment_μB_per_formula_unit": 6.0}, "list_of_orders": [{"order": "parallel spins", "energy_meV_per_magnetic_atom": 0}, {"order": "spins opposed in 1/3 of the Eu–Eu pairs at 5.87 Å, half at 5.90 Å and none at 5.92 Å", "energy_meV_per_magnetic_atom": 1.4}, {"order": "spins opposed in 1/3 of the Eu–Eu pairs at 5.87 Å, all at 5.90 Å and none at 5.92 Å", "energy_meV_per_magnetic_atom": 1.6}, {"order": "spins opposed in 2/3 of the Eu–Eu pairs at 5.87 Å, half at 5.90 Å and none at 5.92 Å", "energy_meV_per_magnetic_atom": 2.0}, {"order": "spins opposed in all of the Eu–Eu pairs at 5.87 Å, none at 5.90 Å and none at 5.92 Å", "energy_meV_per_magnetic_atom": 2.2}]}, "ground_state": {"method": "r²SCAN", "program": "dft", "energy_above_hull_meV_per_atom": 0}, "notes_on_the_results": {"notes": ["By their coarse meshes of k-points, the list's energies can be several meV off.", "Learned potentials relaxed some other structures of this formula and put them higher, and DFT didn't calculate them, so one may still be lower.", "Its Eu has a moment of about 6 μB, which marks it as trivalent, or nearly so. The real trivalent ion has no moment in its ground state, since its orbital moment, which is left out here, cancels its spin. r²SCAN also puts its one empty majority-spin 4f level at or just above the Fermi level, which closes any real gap or makes it far too narrow.", "This is the lowest state found from eight collinear starts. The list's distances and energies, per Eu, are from rougher runs with fewer k-points, on the structure relaxed from parallel spins. With the full k-points, and relaxed only where that promised a gain, the best other state of short period lies 1.6 meV per Eu higher. An order that turns over less often, as with two layers up and two down, lies closer to parallel spins, at +1.4 meV per Eu with the full k-points, but isn't counted as the best other state. The list leaves out further states, from +2.3 up."]}}